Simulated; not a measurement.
{"formula": "C6H4BF3N2Se", "space_group": "P-1", "property": "spin–orbit splittings at the band edges", "method": {"name": "r²SCAN with spin–orbit coupling", "program": "dft", "known_error": "In our tests on 11 semiconductors with no atom heavier than tellurium, r²SCAN's split-off energies were typically 5% under the measured ones (in Carrier and Wei, arXiv:cond-mat/0403409), while its gaps are usually too narrow, and its spin splittings have had only one test against measurement (Sakano et al., arXiv:1205.3005)."}, "notes": ["The bands, and so the gap, were made self-consistent with spin–orbit coupling, with no atom moved.", "The crystal has an inversion, which with time reversal keeps every level twofold, so no band's spins are split.", "Coordinates of k are in the reciprocal axes of the conventional cell.", "The remaining notes are on the crystal's structure and ground state.", "In a crystal of molecules, the gap in r²SCAN+rVV10 was typically 35 to 45% narrower than by G₀W₀ in our tests."], "values": {"r²SCAN_gap_without_the_coupling_eV": 2.05, "r²SCAN_gap_with_the_coupling_eV": 2.05, "valence_top_at": "zone-boundary point k = (0, 0.5, 0)", "conduction_bottom_at": "zone-boundary point k = (−0.5, 0.5, 0.5)", "valence_spin_splitting_meV": 0, "valence_spin_splitting_coefficient_α_eV_Å": 0, "conduction_spin_splitting_meV": 0, "conduction_spin_splitting_coefficient_α_eV_Å": 0}, "structure": {"cell": {"a": 6.197, "b": 7.991, "c": 8.552, "alpha": 97.97, "beta": 107.63, "gamma": 104.06}, "sites": [["C", "2i", 0.0346, 0.33, 0.3277], ["C", "2i", 0.0832, 0.676, 0.8442], ["C", "2i", 0.0976, 0.7552, 0.5768], ["C", "2i", 0.3218, 0.7604, 0.9131], ["C", "2i", 0.344, 0.8413, 0.6519], ["C", "2i", 0.4516, 0.8411, 0.8172], ["H", "2i", 0.017, 0.3841, 0.0835], ["H", "2i", 0.3586, 0.0968, 0.1227], ["H", "2i", 0.416, 0.7672, 0.044], ["H", "2i", 0.444, 0.9029, 0.5803], ["B", "2i", 0.0375, 0.8121, 0.2726], ["N", "2i", 0.0381, 0.26, 0.5818], ["N", "2i", 0.2649, 0.4099, 0.4111], ["Se", "2i", 0.3439, 0.3828, 0.6207], ["F", "2i", 0.1335, 0.9945, 0.325], ["F", "2i", 0.1702, 0.2389, 0.8672], ["F", "2i", 0.2042, 0.7351, 0.2445]], "relaxed_in": "r²SCAN+rVV10", "starting_structure": "a measured one from the Crystallography Open Database"}, "ground_state": {"method": "r²SCAN+rVV10", "program": "dft", "energy_above_hull_meV_per_atom": 264, "magnetic_order": "none"}, "notes_on_the_results": {"notes": ["Without the coupling, neither edge is a threefold level that lies clear of the other bands, so no split-off energy is given."]}, "run_times": {"this_property": ["r²SCAN single point, 2 runs (34 atoms): 7 s (36 k-points) and 15 s (120 k-points) on 16 vCPUs (AMD EPYC).", "r²SCAN single point with band energies, 2 runs (34 atoms, 36 k-points): 17 s (bands at 118 k-points) and 23 s (bands at 30 k-points) on 16 vCPUs (AMD EPYC).", "r²SCAN+SOC single point with band energies (34 atoms, 36 k-points, with a search for the band edges over many further k-points): 22 s on 16 vCPUs (AMD EPYC).", "Together these used 22 vCPU-minutes."]}}